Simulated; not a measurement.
{"formula": "Mn2PdCl8", "space_group": "C2/m", "property": "magnetic ground state among collinear orders", "method": {"name": "r²SCAN+U+rVV10 (U = 1.7 eV on Mn)", "program": "dft", "known_error": "On oxides and halides with a U in our tests, it told rightly whether a magnet has a net moment or is an antiferromagnet in 158 of 184, missed measured ordered moments by 0.3 μB on average, and gave an order to 10 of 11 that really have none. Its competing phases and elements may have used any of our builds. Put on one zero, their energies agreed within 0.13 meV per atom in nine of ten, but about one magnetic run in fifty ended in another state."}, "notes": ["The moments are spins alone, and a site's is that within a sphere whose radius is about 0.4 of its atom's shortest bond.", "A label such as Cl2 counts that element's sites, in the structure's order.", "In our tests on five chlorides and bromides, the gap in r²SCAN with a U was up to 1.5 eV too narrow."], "caution": "Some of these results are doubtful; see the notes after them.", "values": {"magnetic_order": "antiferromagnetic", "kind_of_order_is_decided_in_this_method": true, "net_moment_μB_per_formula_unit": 0.0, "site_moments_μB": {"Mn": [3.73, -3.73], "Cl2": [0.04, -0.04]}, "list_of_orders": [{"order": "the ground state's order (spins opposed in all of the Mn–Mn pairs at 3.53 Å, all at 4.52 Å and all at 6.40 Å)", "energy_meV_per_magnetic_atom": -5.9}, {"order": "spins opposed in all of the Mn–Mn pairs at 3.53 Å, all at 4.52 Å and none at 6.40 Å", "energy_meV_per_magnetic_atom": -5.3}, {"order": "spins opposed in all of the Mn–Mn pairs at 3.53 Å, none at 4.52 Å and all at 6.40 Å", "energy_meV_per_magnetic_atom": -3.3}, {"order": "spins opposed in all of the Mn–Mn pairs at 3.53 Å, none at 4.52 Å and none at 6.40 Å", "energy_meV_per_magnetic_atom": -2.7}, {"order": "parallel spins", "energy_meV_per_magnetic_atom": 0}]}, "structure": {"cell": {"a": 10.362, "b": 6.765, "c": 8.269, "beta": 99.12}, "sites": [["Mn", "4i", 0.1254, 0, 0.3794], ["Pd", "2a", 0, 0, 0], ["Cl", "4i", 0.1037, 0, 0.6575], ["Cl", "4i", 0.3394, 0, 0.449], ["Cl", "8j", 0.1166, 0.2381, 0.162]], "relaxed_in": "r²SCAN+U+rVV10 (U = 1.7 eV on Mn)", "starting_structure": "a calculated one from the Alexandria database"}, "ground_state": {"method": "r²SCAN+U+rVV10", "program": "dft", "energy_above_hull_meV_per_atom": 135}, "notes_on_the_results": {"notes": ["By their coarse meshes of k-points, the list's energies can be several meV off.", "The crystal's relaxation moved far from the starting structure.", "Spins are opposed in all of the Mn–Mn pairs at 3.52 Å and in all at 4.52 Å. The spins form alternating (100) layers, 2.6 Å apart.", "This is the lowest state found from 17 collinear starts. The list's distances and energies, per Mn, are from rougher runs with fewer k-points, on the structure relaxed from parallel spins. With the two compared states relaxed and with the full k-points, this state lies 6.1 meV per Mn below parallel spins. The list leaves out further states, from −2.6 up.", "The electrons with a U may settle in several states, and this is the lowest that a search found in this cell."]}}